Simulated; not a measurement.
{"series": "Responses to fields and strains: HfO2 with 2n Y on cation sites and n anion vacancies, in a cell of 32 formula units, as a (111) film at 0% strain", "what_changes": "the number n", "about": "These values are gathered from the members' own records, and the series may have further members that aren't given here. A pair of members is compared in the methods that have both. The methods disagree on it if two put it in opposite orders, each by more than any stated margin, and it's otherwise too close to tell if one is within that margin. Signs are counted likewise. A percentage is null where the mean size is within the margin. Agreement between methods doesn't show that they're right.", "quantities": [{"quantity": "the polar phase's static permittivity normal to the film", "methods_and_checks": ["DFT, for one domain at 0 K, from structures that the learned potential PET-MAD proposed. Each functional has its own relaxations. Against measurements, the static permittivity of stress-free cells in r²SCAN+rVV10 had errors of −31 to +145% (8 values) in HfO2 and its alloys and −11 to +27% (6 values) in ZrO2 and its alloys."], "members": [{"member": "n = 0 (Hf32O64)", "r²SCAN+rVV10": 21.0, "r²SCAN": 21.7, "PBEsol": 22.3, "LDA": 21.2}, {"member": "n = 1 (Hf30Y2O63)", "r²SCAN+rVV10": 20.8, "r²SCAN": 21.5, "PBEsol": 22.1, "LDA": 21.0}, {"member": "n = 2 (Hf28Y4O62)", "r²SCAN+rVV10": 21.5, "r²SCAN": 21.8, "PBEsol": 23.0, "LDA": 22.5}], "agreement": {"margin": 0.2, "all methods": {"on_each_member's_sign": {"agree": 3, "disagree": 0}, "on_each_pair's_order": {"agree": 1, "disagree": 0, "too_close_to_tell": 2}}, "r²SCAN against r²SCAN+rVV10": {"on_each_member's_sign": {"agree": 3, "disagree": 0}, "on_each_pair's_order": {"agree": 1, "disagree": 0, "too_close_to_tell": 2}, "mean_difference": 0.567, "mean_absolute_difference_as_percent_of_the_mean_size": 2.7, "mean_absolute_difference_in_changes_between_members_as_percent_of_their_mean_size": 57.1}, "PBEsol against r²SCAN+rVV10": {"on_each_member's_sign": {"agree": 3, "disagree": 0}, "on_each_pair's_order": {"agree": 2, "disagree": 0, "too_close_to_tell": 1}, "mean_difference": 1.37, "mean_absolute_difference_as_percent_of_the_mean_size": 6.5, "mean_absolute_difference_in_changes_between_members_as_percent_of_their_mean_size": 28.6}, "LDA against r²SCAN+rVV10": {"on_each_member's_sign": {"agree": 3, "disagree": 0}, "on_each_pair's_order": {"agree": 2, "disagree": 0, "too_close_to_tell": 1}, "mean_difference": 0.467, "mean_absolute_difference_as_percent_of_the_mean_size": 2.2, "mean_absolute_difference_in_changes_between_members_as_percent_of_their_mean_size": 114.3}}}, {"quantity": "the polar phase's e33, in C/m²", "methods_and_checks": ["DFT, for one domain at 0 K, from structures that the learned potential PET-MAD proposed. Each functional has its own relaxations. Signs are for an axis along the polarisation, as counted from the fluorite structure. This quantity wasn't checked against measurements in HfO2 or ZrO2."], "members": [{"member": "n = 0 (Hf32O64)", "r²SCAN+rVV10": -1.4, "r²SCAN": -1.28, "PBEsol": -1.34, "LDA": -1.47}, {"member": "n = 1 (Hf30Y2O63)", "r²SCAN+rVV10": -1.28, "r²SCAN": -1.15, "PBEsol": -1.2, "LDA": -1.34}, {"member": "n = 2 (Hf28Y4O62)", "r²SCAN": -0.61, "PBEsol": -0.53, "LDA": -0.7}]}, {"quantity": "the polar phase's d33 with its plane clamped, in pm/V", "methods_and_checks": ["DFT, for one domain at 0 K, from structures that the learned potential PET-MAD proposed. Each functional has its own relaxations. Signs are for an axis along the polarisation, as counted from the fluorite structure. This quantity wasn't checked against measurements in HfO2 or ZrO2."], "members": [{"member": "n = 0 (Hf32O64)", "r²SCAN+rVV10": -1.78, "r²SCAN": -1.98, "PBEsol": -1.74, "LDA": -1.45}, {"member": "n = 1 (Hf30Y2O63)", "r²SCAN+rVV10": -1.76, "r²SCAN": -1.91, "PBEsol": -1.65, "LDA": -1.35}, {"member": "n = 2 (Hf28Y4O62)", "r²SCAN": -0.63, "PBEsol": -0.22, "LDA": 0.8}]}, {"quantity": "the tetragonal phase's static permittivity normal to the film, with its fourfold axis at about 55° to the film's normal", "methods_and_checks": ["DFT, for one domain at 0 K, from structures that the learned potential PET-MAD proposed. Each functional has its own relaxations. Against measurements, the static permittivity of stress-free cells in r²SCAN+rVV10 had errors of −31 to +145% (8 values) in HfO2 and its alloys and −11 to +27% (6 values) in ZrO2 and its alloys."], "members": [{"member": "n = 0 (Hf32O64)", "r²SCAN+rVV10": 99.1, "r²SCAN": 168.5, "PBEsol": 103.1, "LDA": 62.5}, {"member": "n = 1 (Hf30Y2O63)", "note": "In r²SCAN+rVV10, r²SCAN and PBEsol the tetragonal cell has distorted with the cell's own period, and only 53 to 72% of the Hf and Zr that could have eight bonds keep them. That can halve its permittivity.", "r²SCAN+rVV10": 38.4, "r²SCAN": 41.2, "PBEsol": 40.7, "LDA": 32.6}, {"member": "n = 2 (Hf28Y4O62)", "note": "In every method the tetragonal cell has distorted with the cell's own period, and only 52 to 57% of the Hf and Zr that could have eight bonds keep them. That can halve its permittivity.", "r²SCAN+rVV10": 26.4, "r²SCAN": 26.9, "PBEsol": 28.1, "LDA": 27.2}], "agreement": {"margin": 0.6, "all methods": {"on_each_member's_sign": {"agree": 3, "disagree": 0}, "on_each_pair's_order": {"agree": 3, "disagree": 0}}, "r²SCAN against r²SCAN+rVV10": {"on_each_member's_sign": {"agree": 3, "disagree": 0}, "on_each_pair's_order": {"agree": 3, "disagree": 0}, "mean_difference": 24.2, "mean_absolute_difference_as_percent_of_the_mean_size": 44.4, "mean_absolute_difference_in_changes_between_members_as_percent_of_their_mean_size": 94.8}, "PBEsol against r²SCAN+rVV10": {"on_each_member's_sign": {"agree": 3, "disagree": 0}, "on_each_pair's_order": {"agree": 3, "disagree": 0}, "mean_difference": 2.67, "mean_absolute_difference_as_percent_of_the_mean_size": 4.9, "mean_absolute_difference_in_changes_between_members_as_percent_of_their_mean_size": 3.2}, "LDA against r²SCAN+rVV10": {"on_each_member's_sign": {"agree": 3, "disagree": 0}, "on_each_pair's_order": {"agree": 3, "disagree": 0}, "mean_difference": -13.9, "mean_absolute_difference_as_percent_of_the_mean_size": 26.4, "mean_absolute_difference_in_changes_between_members_as_percent_of_their_mean_size": 51.4}}}]}